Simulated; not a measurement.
{"formula": "UZrPN2", "space_group": "P3m1", "property": "relaxed structure and formation energy", "method": {"name": "r²SCAN", "program": "dft", "known_error": "On compounds of Pa to Cm in our tests, with or without rVV10, it missed over 50 measured formation enthalpies by 0.07 to 0.08 eV per atom and 147 volumes by 2.2% on average. Its competing phases and elements may have used any of our builds. Put on one zero, their energies agreed within 0.13 meV per atom in nine of ten, but about one magnetic run in fifty ended in another state."}, "notes": ["A learned potential took the relaxation's first steps, and DFT finished it. No distortion of lower symmetry was looked for, except any that an order of spins or orbitals brings, so the crystal may be unstable against one.", "The values with spin–orbit coupling rest on a further run, with no atom moved and the spins started along c. All the others leave it out. With Pa to Cm we haven't tested the coupling's effect on the formation energy against measurement, and it can differ much between functionals and between programs.", "The hull is built from a list of measured and predicted phases of these elements, in the same method. Most of those were relaxed by a learned potential and then loosely by DFT, which in a few left the potential's cell as it was.", "In our tests the cohesive energies of 22 transition metals missed by 0.4 eV per atom on average, and a compound carries its elements' errors in proportion.", "In our tests the cohesive energies of Th to Cm missed by up to 1 eV per atom.", "The states at the Fermi level are averaged over about 0.1 eV.", "A label such as N1 counts that element's sites, in the structure's order.", "Our list of phases has no other structure of this formula, so none was compared.", "A partly filled 5f shell has several states in r²SCAN, and a calculation can end in one that is up to 0.1 eV per atom above the lowest, with another gap and another ranking of the magnetic orders. In our tests, r²SCAN's volumes for metals with moments on uranium ran from 4% too small to 7% too large. In our tests against measurement, r²SCAN bound U₂N₃ too strongly, by 0.12 to 0.15 eV per atom, though it had UN's formation energy right.", "The moments on uranium are the spins alone, without the orbital moment, which opposes the spin and is usually as large or larger. The real moments on uranium, and their order, may be quite different, and in many such metals they vanish.", "Uranium has no stable isotope, so this crystal is radioactive.", "r²SCAN can give a metal moments that are too large, or that the real one lacks, and can choose the wrong order."], "caution": "Some of these results are doubtful; see the notes after them.", "structure": {"cell": {"a": 3.737, "c": 6.402}, "sites": [["U", "1a", 0, 0, 0], ["Zr", "1b", "1/3", "2/3", 0.426], ["P", "1c", "2/3", "1/3", 0.7087], ["N", "1a", 0, 0, 0.3382], ["N", "1b", "1/3", "2/3", 0.0805]], "relaxed_in": "r²SCAN", "before_relaxation": {"source": "a calculated one, made by putting other elements into a structure from the Materials Project or the Crystallography Open Database and relaxing it with the learned potential PET-OMat", "space_group": "P3m1", "cell": {"a": 3.741, "c": 6.356}, "sites": [["U", "1a", 0, 0, 0], ["Zr", "1b", "1/3", "2/3", 0.4297], ["P", "1c", "2/3", "1/3", 0.7139], ["N", "1a", 0, 0, 0.3422], ["N", "1b", "1/3", "2/3", 0.0802]]}}, "values": {"formation_energy_eV_per_atom": -1.596, "energy_above_hull_meV_per_atom": 16, "cohesive_energy_eV_per_atom": 6.42, "band_gap_eV": 0.0, "states_at_fermi_level_per_eV_per_atom": 0.18, "unenhanced_sommerfeld_coefficient_mJ_per_K2_per_mol_of_atoms": 0.42, "density_g_per_cm3": 8.33, "volume_Å3_per_atom": 15.49, "magnetic_order": "antiferromagnetic", "kind_of_order_is_decided_in_this_method": false, "net_moment_μB_per_formula_unit": 0.0, "formation_energy_with_spin_orbit_eV_per_atom": -1.631, "band_gap_with_spin_orbit_eV": 0.0, "dimensions_of_bonding": 3, "is_polar": true, "nearest_neighbours_Å": {"U–N": 2.17, "Zr–N": 2.21, "Zr–P": 2.82}, "neighbours": {"U": "4 N (1 at 2.17 and 3 at 2.22 Å) and 3 P at 2.85 Å", "Zr": "4 N (1 at 2.21 and 3 at 2.23 Å) and 3 P at 2.82 Å", "P": "3 Zr at 2.82 Å and 3 U at 2.85 Å", "N1": "1 U at 2.17 Å and 3 Zr at 2.23 Å", "N2": "1 Zr at 2.21 Å and 3 U at 2.22 Å"}, "shortest_distances_of_other_pairs_Å": {"U–Zr": 3.48, "U–U": 3.74, "Zr–Zr": 3.74}, "lowest_mixture_of_other_formulas": [{"formula": "U2PN2", "space_group": "P-3m1", "share_of_atoms": 0.4, "formation_energy_eV_per_atom": -1.604, "structure_is_from": "the Materials Project"}, {"formula": "ZrN", "space_group": "P6_3/mmc", "share_of_atoms": 0.24, "formation_energy_eV_per_atom": -1.953, "structure_is_from": "our own calculations"}, {"formula": "UPN3", "space_group": "Cmcm", "share_of_atoms": 0.2, "formation_energy_eV_per_atom": -1.26, "structure_is_by_analogy": true}, {"formula": "ZrP", "space_group": "P6_3/mmc", "share_of_atoms": 0.16, "formation_energy_eV_per_atom": -1.557, "structure_is_from": "the Materials Project"}], "energy_above_that_mixture_meV_per_atom": 16}, "notes_on_the_results": {"notes": ["Through its 3 P and 4 N, U shares edges with 6 U and 6 Zr, and corners with 3 Zr. Through its 3 P and 4 N, Zr shares edges with 6 U and 6 Zr, and corners with 3 U.", "The formation energy is relative to α-U, ω-Zr (lower in r²SCAN than its usual form), black P (measured enthalpies usually start from red P or else from white P, which lies higher) and N₂ molecules.", "The ZrN in the mixture lies 16 meV per atom below a measured form, which is in space group Fm-3m (COD 1538058).", "The magnetic order is undecided, since the lowest states are too close to rank with confidence.", "It has no gap, as the valence and conduction bands overlap, by at least 0.51 eV. DFT can miss strong correlation in the 5f bands of uranium, so the real states at the Fermi level may be quite different.", "With spin–orbit coupling it has no gap, as the valence and conduction bands overlap by at least 0.30 eV. Without it there is none, as they overlap by at least 0.51 eV. The two overlaps come from different k-points, so a change in them needn't all be the coupling's."]}, "run_times": {"relaxation_and_ground_state": ["r²SCAN single point, 6 runs: from 9 s (5 atoms, 450 k-points, light settings) to 35 s (5 atoms, 1,352 k-points, spin-polarised) on 4 vCPUs (Intel Xeon), summing to 1.8 min.", "r²SCAN single point, 7 runs (spin-polarised): from 7 s (10 atoms, 288 k-points, light settings) to 40 s (20 atoms, 144 k-points, light settings) on 16 vCPUs, summing to 2.4 min.", "r²SCAN relaxation (5 atoms, 600 k-points, spin-polarised, 8 steps): 79 s on 16 vCPUs (Intel Xeon).", "r²SCAN single point with band energies, 3 runs (10 atoms, 676 k-points, spin-polarised): from 7 s (bands at 8 k-points) to 62 s (bands at 575 k-points) on 16 vCPUs, summing to 1.7 min.", "r²SCAN single point with density of states (10 atoms, 144 k-points, 1,152-point k-mesh for the density of states, spin-polarised): 14 s on 16 vCPUs (Intel Xeon).", "r²SCAN+SOC single point with density of states (10 atoms, 144 k-points, 1,152-point k-mesh for the density of states): 27 s on 16 vCPUs (Intel Xeon).", "r²SCAN+SOC single point with band energies (10 atoms, 144 k-points, bands at 9 k-points): 6 s on 16 vCPUs (AMD EPYC).", "Together these used 1.8 vCPU-hours."]}}